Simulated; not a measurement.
{"formula": "Hf6MnGa2", "space_group": "P-62m", "property": "electric field gradients and quadrupole couplings", "method": {"name": "r²SCAN", "program": "dft", "known_error": "In our tests on 74 crystals, none a known magnet or with a U, 83 quadrupole couplings lay typically 10% from the measured ones, but small ones can be far off, and in four salts with nearly degenerate d orbitals Fe's Mössbauer splittings were mostly 1.6 to 3 times too large."}, "notes": ["The gradients are for atoms at rest. Vzz is the tensor's principal value of largest size. A coupling is the size of eQVzz/h, for the isotope's tabulated quadrupole moment Q (Stone, IAEA, INDC(NDS)-0833, 2021). A site's number counts its element's sites in the structure's order.", "Spin–orbit coupling is left out, which can move the gradients at and beside Hf. In our tests it moved some heavy elements' by next to nothing, and Bi's in Bi₂Se₃ by over half.", "The gradients are those of the magnetic state, whose order, uneven filling of the orbitals or slight distortion can give a site a gradient or an asymmetry that the structure's symmetry forbids. Where it makes a site's atoms differ, the largest is given. An NQR line leaves out the hyperfine field of that order, which would split it.", "The remaining notes are on the crystal's structure and ground state.", "r²SCAN can give a metal moments that are too large, or that the real one lacks, and can choose the wrong order."], "caution": "Some of these results are doubtful; see the notes after them.", "structure": {"cell": {"a": 7.688, "c": 3.425}, "sites": [["Hf", "3f", 0.3935, 0, 0], ["Hf", "3g", 0.7421, 0, 0.5], ["Mn", "1a", 0, 0, 0], ["Ga", "2d", "1/3", "2/3", 0.5]], "relaxed_in": "r²SCAN", "starting_structure": "a calculated one from the Alexandria database"}, "values": {"sites": {"Hf1": {"Vzz_1e21_V_per_m2": 14.7, "asymmetry": 0.43, "isotope": "177Hf", "quadrupole_coupling_size_MHz": 1196, "highest_NQR_line_MHz": 251}, "Hf2": {"Vzz_1e21_V_per_m2": -5.76, "asymmetry": 0.25, "isotope": "177Hf", "quadrupole_coupling_size_MHz": 469, "highest_NQR_line_MHz": 99.9}, "Mn": {"Vzz_1e21_V_per_m2": 7.31, "asymmetry": 0.01, "isotope": "55Mn", "quadrupole_coupling_size_MHz": 58.3, "highest_NQR_line_MHz": 17.5}, "Ga": {"Vzz_1e21_V_per_m2": 8.82, "asymmetry": 0.01, "Vzz_axis": "along c", "isotope": "69Ga", "quadrupole_coupling_size_MHz": 36.5, "highest_NQR_line_MHz": 18.2}}}, "ground_state": {"method": "r²SCAN", "program": "dft", "energy_above_hull_meV_per_atom": 51, "magnetic_order": "antiferromagnetic", "kind_of_order_is_decided_in_this_method": false}, "notes_on_the_results": {"notes": ["By Löwdin's projections, Ga's p orbital along the axis of Vzz holds 0.75 electrons, and the two across it 0.96 each on average. These counts move charge from anions to cations, so they compare only between sites with like neighbours, and to about 0.03 electron. In our tests such counts followed large changes of a gradient, but not always those of about 10%.", "At Hf1, Hf2 and Mn, a coarser mesh of k-points may change the gradient by up to a quarter, or by 0.04 × 10²¹ V/m² where it is small.", "The remaining notes are on the crystal's structure and ground state.", "The magnetic order is undecided, since the lowest states are too close to rank with confidence.", "Against the structure on which the magnetic orders were first compared, the lowest one's relaxation shifts atoms by up to 0.05 Å."]}, "run_times": {"this_property": ["r²SCAN single point with electric field gradients, 2 runs (18 atoms, spin-polarised): 2.1 min (256 k-points) and 4.1 min (600 k-points) on 16 vCPUs (AMD EPYC).", "r²SCAN single point (18 atoms, 512 k-points, spin-polarised): 4.2 min on 16 vCPUs (AMD EPYC).", "Together these used 2.8 vCPU-hours."]}}